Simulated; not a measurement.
{"formula": "Er2BiO2", "space_group": "I4/mmm", "property": "electric field gradients and quadrupole couplings", "method": {"name": "r²SCAN", "program": "our DFT code", "known_error": "In our tests on 74 crystals, 83 quadrupole couplings of various elements lay typically 10% from the measured ones, and within 25% four times in five, though small ones can be far off."}, "notes": ["The gradients are for atoms at rest. Vzz is the tensor's principal value of largest size. A coupling is the size of eQVzz/h, for the isotope's tabulated quadrupole moment Q (Stone, IAEA, INDC(NDS)-0833, 2021, and for Bi arXiv:2503.19488). The gradients are calculated with harder PAW data than usual, which can change the gradients at elements other than Bi by about a tenth.", "Spin–orbit coupling is left out, which can move the gradients at and beside Bi. In our tests it moved some heavy elements' by next to nothing, and Bi's in Bi₂Se₃ by over half.", "In our tests on five metals of lanthanides with 4f in the core, each relaxed in both codes, our DFT code's and VASP's gradients at atoms other than the lanthanide and Pt differed by up to a quarter, and small ones and their asymmetries by more.", "Any hyperfine field from the 4f moments of Er is left out.", "The remaining notes are on the crystal's structure and ground state.", "Er is calculated as trivalent, with its 4f electrons held in the core, so their moment and levels are left out. Its PAW file is pslibrary's, regenerated with an added f projector that was set by agreement with VASP.", "The ground state's values with spin–orbit coupling are our DFT code's without it, plus the changes that VASP finds in r²SCAN, since our DFT code can't add it with our PAW files that hold 4f electrons in the core."], "caution": "Some of these results are doubtful; see the notes after them.", "values": {"sites": {"Er": {"Vzz_1e21_V_per_m2": null}, "Bi": {"Vzz_1e21_V_per_m2": -81.8, "asymmetry": 0.0, "Vzz_axis": "along c", "isotope": "209Bi", "quadrupole_coupling_size_MHz": 835, "highest_NQR_line_MHz": 139}, "O": {"Vzz_1e21_V_per_m2": 1.07, "asymmetry": 0.0, "isotope": "17O", "quadrupole_coupling_size_MHz": 0.66, "highest_NQR_line_MHz": 0.198}}}, "structure": {"cell": {"a": 3.821, "c": 13.333}, "sites": [["Er", "4e", 0, 0, 0.3311], ["Bi", "2a", 0, 0, 0], ["O", "4d", 0, 0.5, 0.25]], "relaxed_in": "r²SCAN", "starting_structure": "a calculated one from the Materials Project"}, "ground_state": {"method": "r²SCAN", "program": "our DFT code", "energy_above_hull_meV_per_atom": 0, "magnetic_order_without_4f_moments": "none"}, "notes_on_the_results": {"notes": ["In 10²¹ V/m², Vzz comes out as +12.8 (asymmetry 0.00) at Er. That isn't given as a value, since the 4f electrons are frozen as a round shell, which leaves out their own gradient.", "By Löwdin's projections, Bi's p orbital along the axis of Vzz holds 1.46 electrons, and the two across it 1.16 each on average. These counts move charge from anions to cations, so they compare only between sites with like neighbours, and to about 0.03 electron. In our tests such counts followed large changes of a gradient, but not always those of about 10%.", "At O, a coarser mesh of k-points may change the gradient by up to a quarter, or by 0.04 × 10²¹ V/m² where it is small."]}, "run_times": {"this_property": ["Our DFT code, r²SCAN single point with electric field gradients, 2 runs (5 atoms, 800 eV cutoff): 19 s (1,944 k-points) and 28 s (3,969 k-points) on 4 vCPUs (AMD EPYC).", "Our DFT code, r²SCAN single point (5 atoms, 972 k-points): 10 s on 4 vCPUs (AMD EPYC).", "Together these used 3.8 vCPU-minutes."]}}